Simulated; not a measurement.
{"formula": "BaAg2GeSe4", "space_group": "I222", "property": "Raman spectrum", "method": {"name": "harmonic modes at Γ, from force constants by displacements in r²SCAN+rVV10, and Born charges and Raman tensors by perturbation theory in r²SCAN, with Placzek's formula for a powder's areas at 532 nm and 300 K, off resonance", "program": "The DFT code, with our own scripts for the modes, their symmetries and their areas", "known_error": "In our tests on 40 insulators, half of 110 measured Raman lines were met within 1.4%, and nine in ten within 7%."}, "notes": ["Strongest means of largest area. Widths aren't calculated, and a narrow line may stand taller.", "Only a few kinds of bond are examined in naming a mode's motion, so it may also stretch others.", "The remaining notes are on the crystal's structure and ground state.", "r²SCAN+rVV10 puts Cu's and Ag's filled d levels too high, so such a compound's gap is typically 0.6 to 1.1 eV too narrow, and can close."], "caution": "Some of these results are doubtful; see the notes after them.", "values": {"lines_allowed_by_symmetry": 21, "strongest_line_cm-1": null, "strongest_line_percent_of_area": null, "strongest_line_efficiency_1e-9_per_cm_per_sr": null, "total_efficiency_1e-9_per_cm_per_sr": null, "lines": [{"frequency_cm-1": 34, "symmetry": "B3", "area_percent_of_strongest": null, "kinetic_energy_and_motion": "Ba 40%, Se 35%, Ag 25%"}, {"frequency_cm-1": 41, "symmetry": "B2", "area_percent_of_strongest": null, "kinetic_energy_and_motion": "Ag 44%, Se 31%, Ba 23%"}, {"frequency_cm-1": 44, "symmetry": "B1", "area_percent_of_strongest": null, "kinetic_energy_and_motion": "Ag 69%, Se 15%"}, {"frequency_cm-1": 52, "symmetry": "B3", "area_percent_of_strongest": null, "kinetic_energy_and_motion": "Ag 78%"}, {"frequency_cm-1": 55, "symmetry": "A", "area_percent_of_strongest": null, "kinetic_energy_and_motion": "Ag 100%"}, {"frequency_cm-1": 66, "symmetry": "B2", "area_percent_of_strongest": null, "kinetic_energy_and_motion": "Ag 48%, Se 31%, Ba 16%"}, {"frequency_cm-1": 86, "symmetry": "B2", "area_percent_of_strongest": null, "kinetic_energy_and_motion": "Se 36%, Ag 34%, Ge 20%"}, {"frequency_cm-1": 94, "symmetry": "B1", "area_percent_of_strongest": null, "kinetic_energy_and_motion": "Ba 52%, Se 30%, Ge 16%"}, {"frequency_cm-1": 108, "symmetry": "B3", "area_percent_of_strongest": null, "kinetic_energy_and_motion": "Se 56%, Ba 38%"}, {"frequency_cm-1": 114, "symmetry": "B2", "area_percent_of_strongest": null, "kinetic_energy_and_motion": "Se 65%, Ba 33%"}, {"frequency_cm-1": 115, "symmetry": "A", "area_percent_of_strongest": null, "kinetic_energy_and_motion": "Se 100%"}, {"frequency_cm-1": 124, "symmetry": "B3", "area_percent_of_strongest": null, "kinetic_energy_and_motion": "Se 56%, Ge 24%, Ag 20%"}, {"frequency_cm-1": 135, "symmetry": "B1", "area_percent_of_strongest": null, "kinetic_energy_and_motion": "Se 93%"}, {"frequency_cm-1": 146, "symmetry": "A", "area_percent_of_strongest": null, "kinetic_energy_and_motion": "Se 100%"}, {"frequency_cm-1": 149, "symmetry": "B1", "area_percent_of_strongest": null, "kinetic_energy_and_motion": "Se 78%"}, {"frequency_cm-1": 187, "symmetry": "B3", "area_percent_of_strongest": null, "kinetic_energy_and_motion": "Se 53%, Ag 47%"}, {"frequency_cm-1": 193, "symmetry": "B2", "area_percent_of_strongest": null, "kinetic_energy_and_motion": "Se 52%, Ag 43%"}, {"frequency_cm-1": 206, "symmetry": "A", "area_percent_of_strongest": null, "kinetic_energy_and_motion": "Se 100%"}, {"frequency_cm-1": 272, "symmetry": "B1", "area_percent_of_strongest": null, "kinetic_energy_and_motion": "Ge 59%, Se 41%; stretches Ge–Se"}, {"frequency_cm-1": 273, "symmetry": "B3", "area_percent_of_strongest": null, "kinetic_energy_and_motion": "Ge 56%, Se 44%; stretches Ge–Se"}, {"frequency_cm-1": 279, "symmetry": "B2", "area_percent_of_strongest": null, "kinetic_energy_and_motion": "Ge 58%, Se 42%; stretches Ge–Se"}], "optical_modes_by_where_symmetry_allows_them": {"Raman": "4A", "Raman and infrared": "5B1 + 6B2 + 6B3"}, "mean_electronic_permittivity": 7.12}, "structure": {"cell": {"a": 7.05, "b": 7.276, "c": 8.221}, "sites": [["Ag", "4i", 0, 0, 0.3148], ["Ba", "2b", 0.5, 0, 0], ["Ge", "2d", 0, 0.5, 0], ["Se", "8k", 0.1927, 0.3081, 0.8377]], "relaxed_in": "r²SCAN+rVV10", "starting_structure": "a measured one from the Crystallography Open Database"}, "ground_state": {"method": "r²SCAN+rVV10", "program": "dft", "energy_above_hull_meV_per_atom": 0, "magnetic_order": "none"}, "notes_on_the_results": {"notes": ["In r²SCAN+rVV10 the least direct gap is only 0.39 eV, under our limit of 0.7 eV, below which a response of third order depends strongly on the gap, and may not be converged. So the lines' areas are unsettled, and nothing that rests on them counts as a value.", "Its lines under 50 cm⁻¹ aren't counted among the strongest, in the shares or in the efficiencies. They lie close to the laser's own line, and their areas go nearly as the inverse square of an unsure frequency. As calculated, and in percent of the strongest line above 50 cm⁻¹, those areas are under 1 at 34, under 1 at 41 and 5 at 44 cm⁻¹.", "By the unsettled areas, the line of largest area above 50 cm⁻¹, at 206 cm⁻¹ and of symmetry A, has an efficiency of 6546 × 10⁻⁹ per cm and steradian, and 46% of the area of all the transverse lines above 50 cm⁻¹. Together, they have 14285 × 10⁻⁹ per cm and steradian.", "In the vibration at 206 cm⁻¹, with the largest move of an atom taken as 0.1 Å, the first-order changes of length include +0.10 Å for Ge–Se (2.36 Å long), −0.04 to −0.02 Å for Ag–Se (2.58 to 2.91 Å long, and changing most at 2.91) and −0.06 to +0.01 Å for Ba–Se (3.39 Å long).", "With a least direct gap of only 0.39 eV in r²SCAN+rVV10, the Raman strengths are rough, and in our test a gap of 1.2 eV gave ZnO the wrong strongest line. They grow fast as a gap narrows, so any error in the gap shows in them, and a laser of 2.33 eV that is near the real gap, or above it, gives other strengths, by resonance.", "Polar modes are given at their transverse frequencies, with only the Raman area that is scattered within about 15 cm⁻¹ of those. Their longitudinal and oblique waves scatter at other frequencies, up to 289 cm⁻¹, and are left out of the lines, the total and the shares.", "A separate calculation of its harmonic spectrum, by frozen waves, found no imaginary mode at its own wavevectors."]}, "run_times": {"this_property": ["r²SCAN+rVV10 finite-difference Γ-point phonons with their ground state (8 atoms, 192 k-points): 1.7 min on 16 vCPUs (AMD EPYC).", "r²SCAN DFPT permittivity and Born charges with their ground state (8 atoms, 192 k-points, further k-points of its own for the field's response): 75 s on 16 vCPUs (AMD EPYC).", "r²SCAN DFPT Raman tensors and χ⁽²⁾ with their ground state (8 atoms, 4×4×4 k-mesh, 7×7×7 k-mesh for the density and further k-points of its own for the field's response): 5.1 min on 16 vCPUs (AMD EPYC).", "Together these used 2.1 vCPU-hours."]}}